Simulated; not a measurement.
{"formula": "Cr3Co", "space_group": "Pm-3n", "property": "relaxed structure and formation energy", "method": {"name": "r²SCAN", "program": "dft", "known_error": "On magnetic metals in our tests, it missed measured formation enthalpies by 0.08 eV per atom and volumes by 2% on average."}, "notes": ["A learned potential took the relaxation's first steps, and DFT finished it. No distortion of lower symmetry was looked for, except any that an order of spins or orbitals brings, so the crystal may be unstable against one.", "The hull is built from a list of measured and predicted phases of these elements, in the same method. Most of those were relaxed by a learned potential and then loosely by DFT, which in a few left the potential's cell as it was.", "In our tests the cohesive energies of 22 transition metals missed by 0.4 eV per atom on average, and a compound carries its elements' errors in proportion.", "The states at the Fermi level are averaged over about 0.1 eV.", "r²SCAN puts the magnetic metals Cr, Fe and Co too low in energy beside many of their compounds, so one that has been made can seem unstable, most of all where that element is among its competing phases. In our tests, the formation energies of CoSb, Co₂P, Zr₂Co, HfCo₂, FeGe, FeSi and Cr₃Si lay about 0.1 to 0.2 eV per atom above measured ones, but those of Pt's alloys with Cr or Fe (CrPt₃, FePt, FePt₃ and Fe₃Pt) lay about as far below.", "r²SCAN can give a metal moments that are too large, or that the real one lacks, and can choose the wrong order."], "caution": "Some of these results are doubtful; see the notes after them.", "values": {"formation_energy_eV_per_atom": 0.252, "energy_above_hull_meV_per_atom": 252, "cohesive_energy_eV_per_atom": 3.54, "band_gap_eV": 0.0, "states_at_fermi_level_per_eV_per_atom": 0.97, "unenhanced_sommerfeld_coefficient_mJ_per_K2_per_mol_of_atoms": 2.29, "density_g_per_cm3": 7.6, "volume_Å3_per_atom": 11.74, "magnetic_order": "ferrimagnetic", "kind_of_order_is_decided_in_this_method": false, "net_moment_μB_per_formula_unit": 0.07, "dimensions_of_bonding": 3, "is_polar": false, "nearest_neighbours_Å": {"Cr–Cr": 2.27, "Cr–Co": 2.54}, "neighbours": {"Cr": "10 Cr (2 at 2.27 and 8 at 2.78 Å) and 4 Co at 2.54 Å", "Co": "12 Cr at 2.54 Å [icosahedron]"}, "shortest_distances_of_other_pairs_Å": {"Co–Co": 3.94}, "lowest_mixture_of_other_formulas": [{"formula": "Cr", "share_of_atoms": 0.75}, {"formula": "Co", "share_of_atoms": 0.25}], "energy_above_that_mixture_meV_per_atom": 252}, "structure": {"cell": {"a": 4.545}, "sites": [["Cr", "6c", 0.25, 0, 0.5], ["Co", "2a", 0, 0, 0]], "relaxed_in": "r²SCAN", "before_relaxation": {"source": "a calculated one from the Alexandria database", "space_group": "Pm-3n", "cell": {"a": 4.494}, "sites": [["Cr", "6c", 0.25, 0, 0.5], ["Co", "2a", 0, 0, 0]]}}, "notes_on_the_results": {"notes": ["The formation energy is relative to antiferromagnetic bcc Cr and ferromagnetic fcc Co (lower in r²SCAN than its usual form).", "Learned potentials relaxed some other structures of this formula and put them higher, and DFT didn't calculate them. The nearest is in space group P6_3/mmc, and is estimated to lie about 65 meV per atom higher.", "The relaxed crystal is itself among the listed phases, one built by analogy with a form of V₃Co.", "The magnetic order is undecided, since the lowest states are too close to rank with confidence.", "In its magnetic order, a distortion strains the crystal by up to 0.6% and shifts atoms by up to 0.02 Å, which is averaged out in the structure that is given."]}, "run_times": {"relaxation_and_ground_state": ["The learned potential PET-OMat, first guess at the structure, which DFT may not use (8 atoms): 12 s on 4 vCPUs (AMD EPYC).", "r²SCAN single point, 38 runs: from 5 s (8 atoms, 500 k-points, light settings) to 3.1 min (8 atoms, 1,024 k-points, spin-polarised) on 4 vCPUs, summing to 47 min.", "r²SCAN single point, 8 runs (spin-polarised): from 57 s (16 atoms, 6×6×6 k-mesh, light settings) to 9.8 min (16 atoms, 7×7×7 k-mesh, light settings) on 16 vCPUs, summing to 29 min.", "r²SCAN relaxation, 2 runs (8 atoms, 500 k-points, spin-polarised): 46 s (4 steps) and 70 s (5 steps) on 4 vCPUs (AMD EPYC).", "r²SCAN relaxation, 7 runs (spin-polarised): from 1.9 min (8 atoms, 500 k-points, 6 steps) to 9.3 min (8 atoms, 500 k-points, 11 steps) on 16 vCPUs, summing to 28 min.", "r²SCAN single point with band energies (16 atoms, 8×8×8 k-mesh, bands at 116 k-points, spin-polarised): 4.1 min on 16 vCPUs (AMD EPYC).", "Together these used 19 vCPU-hours."]}}